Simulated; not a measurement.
{"formula": "Sr3NF3", "space_group": "Pm-3m", "property": "refractive index and optical absorption", "method": {"name": "r²SCAN by independent particles, moved to HSE06's gap, without excitons, local fields, phonons or spin–orbit coupling", "program": "dft", "known_error": "In our tests on 54 crystals with direct gaps over 1.2 eV, it missed the refractive index measured below the gap by 3% on average, while Abbe numbers were about a quarter too high, and absorption near the edge was often only half the measured."}, "notes": ["The onsets share the error of HSE06's gap. In our tests on 150 semiconductors to which it gave 1 to 4 eV, HSE06 missed the measured gap by 0.3 eV on average, and was up to about 1 eV too narrow in ionic ones.", "The remaining notes are on the crystal's structure and ground state.", "The gap in r²SCAN is typically 20 to 30% too narrow, by our tests."], "caution": "Some of these results are doubtful; see the notes after them.", "structure": {"cell": {"a": 5.144}, "sites": [["Sr", "3c", 0, 0.5, 0.5], ["N", "1b", 0.5, 0.5, 0.5], ["F", "3d", 0.5, 0, 0]], "relaxed_in": "r²SCAN", "starting_structure": "a guess, made by putting other elements into another crystal's structure, and relaxing or resizing it with learned potentials"}, "values": {"refractive_index_at_long_wavelengths": 1.77, "electronic_permittivity": 3.15, "refractive_index_at_589_nm": 1.89, "abbe_number": null, "onset_of_direct_absorption_at_1_per_μm_eV": 2.32, "onset_above_band_gap_eV": 0.06, "onset_of_direct_absorption_at_10_per_μm_eV": 3.2, "direct_absorption_at_589_nm_per_μm": 0, "efficiency_of_an_ideal_solar_cell_0.5_μm_thick_by_direct_absorption_percent": 14.5}, "ground_state": {"method": "r²SCAN", "program": "dft", "energy_above_hull_meV_per_atom": 86, "magnetic_order": "none"}, "notes_on_the_results": {"notes": ["Every transition is moved up by 0.74 eV, which makes the least direct gap 2.26 eV, as in HSE06. That is also its band gap.", "The transition across r²SCAN's least direct gap, at Γ, is weak: its Kane energy 2|p|²/m is 0.92 eV, as a mean over polarisations. That is summed over the 3 transitions within about 0.03 eV of the lowest. The first transition at that point whose mean Kane energy is 1 eV or more lies 0.65 eV higher.", "Up to 9 eV, the mean ε₂, smoothed by 0.1 eV, has peaks of 1.9 at 3.7 eV, 1.5 at 6.0 eV, 1.3 at 7.1 eV and 3.1 at 8.9 eV.", "The index rises by 0.0950 from 656 to 486 nm, for an Abbe number of 9.3, which doesn't count, since the crystal absorbs at or near those wavelengths.", "Sunlight (AM1.5G) offers 9.6 mA/cm² above the band gap of 2.26 eV, of which a film 500 nm thick on a mirror, with no reflection at its front, absorbs 8.0. With only the radiative loss of a perfect absorber with that gap, a film's efficiency would be 14.5%."]}, "run_times": {"this_property": ["HSE06 single point with band energies (7 atoms, 5×5×5 k-mesh, bands at 1 k-point): 16 s on 16 vCPUs (AMD EPYC).", "r²SCAN single point with independent-particle optics, 2 runs (7 atoms, 128 k-points): 6 s (1 k-point for the optics, 27 empty bands) and 26 s (43 empty bands, k·p interpolation between the k-points) on 4 vCPUs (AMD EPYC).", "Together these used 6.4 vCPU-minutes."]}}